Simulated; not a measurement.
{"series": "Ions by the loss of Cl from MCl5(OMe2), in the gas", "what_changes": "the central atom, M", "about": "These values are gathered from the members' own records, and the series may have further members that aren't given here. A pair of members is compared in the methods that have both. The methods disagree on it if two put it in opposite orders, each by more than any stated margin, and it's otherwise too close to tell if one is within that margin. Signs are counted likewise. A percentage is null where the mean size is within the margin. Agreement between methods doesn't show that they're right.", "quantities": [{"quantity": "the threshold at 0 K of dissociative attachment, with the electron on what is lost, in eV", "methods_and_checks": ["A threshold is the least energy that an electron has to bring for the parts at rest, with no barrier or resonance calculated, and a negative one means that the step gives out energy. Single points in PySCF, in a triple-zeta basis with diffuse functions (quadruple zeta for CCSD(T)), on ωB97X-D3(BJ) structures, with a shared spin–orbit shift and, unless the value is vertical, zero-point energy. A member may never have been made. Each ion has the lowest form that any start reached. Other isomers weren't searched for, and may lie lower. Thresholds of attachment aren't checked against measurements."], "members": [{"member": "e⁻ + NbCl5(OMe2) → NbCl4(OMe2) + Cl⁻", "ωB97M-V": -0.89, "PBE0-D3(BJ)": -0.68, "r²SCAN-D4": -0.48, "B2GP-PLYP-D3(BJ)": -0.52}, {"member": "e⁻ + MoCl5(OMe2) → MoCl4(OMe2) + Cl⁻", "ωB97M-V": -2.0, "PBE0-D3(BJ)": -1.73, "r²SCAN-D4": -1.51, "B2GP-PLYP-D3(BJ)": -1.56}, {"member": "e⁻ + WCl5(OMe2) → WCl4(OMe2) + Cl⁻", "ωB97M-V": -0.98, "PBE0-D3(BJ)": -0.75, "r²SCAN-D4": -0.6, "B2GP-PLYP-D3(BJ)": -0.64}], "agreement": {"margin": 0.05, "all methods": {"on_each_member's_sign": {"agree": 3, "disagree": 0}, "on_each_pair's_order": {"agree": 3, "disagree": 0}}, "PBE0-D3(BJ) against ωB97M-V": {"on_each_member's_sign": {"agree": 3, "disagree": 0}, "on_each_pair's_order": {"agree": 3, "disagree": 0}, "mean_difference": 0.237, "mean_absolute_difference_as_percent_of_the_mean_size": 18.3, "mean_absolute_difference_in_changes_between_members_as_percent_of_their_mean_size": 5.4}, "r²SCAN-D4 against ωB97M-V": {"on_each_member's_sign": {"agree": 3, "disagree": 0}, "on_each_pair's_order": {"agree": 3, "disagree": 0}, "mean_difference": 0.427, "mean_absolute_difference_as_percent_of_the_mean_size": 33.1, "mean_absolute_difference_in_changes_between_members_as_percent_of_their_mean_size": 9.9}, "B2GP-PLYP-D3(BJ) against ωB97M-V": {"on_each_member's_sign": {"agree": 3, "disagree": 0}, "on_each_pair's_order": {"agree": 3, "disagree": 0}, "mean_difference": 0.383, "mean_absolute_difference_as_percent_of_the_mean_size": 29.7, "mean_absolute_difference_in_changes_between_members_as_percent_of_their_mean_size": 9.0}}}, {"quantity": "the threshold at 0 K of dissociative ionisation, in eV", "methods_and_checks": ["A threshold is the least energy that an electron has to bring for the parts at rest, with no barrier or resonance calculated, and a negative one means that the step gives out energy. Single points in PySCF, in a triple-zeta basis with diffuse functions (quadruple zeta for CCSD(T)), on ωB97X-D3(BJ) structures, with a shared spin–orbit shift and, unless the value is vertical, zero-point energy. A member may never have been made. Each ion has the lowest form that any start reached. Other isomers weren't searched for, and may lie lower. The check that follows covers only the members that are marked as within it. On 16 measured thresholds of dissociative ionisation (of halomethanes, three hydrides and three carbonyls), ωB97M-V is off by a mean of 0.25 eV (2.1%), which passes the limit of 3% that was set beforehand, as do its trends."], "members": [{"member": "e⁻ + NbCl5(OMe2) → NbCl4(OMe2)⁺ + Cl + 2 e⁻", "ωB97M-V": 10.18, "PBE0-D3(BJ)": 10.13, "r²SCAN-D4": 10.19, "B2GP-PLYP-D3(BJ)": 10.13}, {"member": "e⁻ + MoCl5(OMe2) → MoCl4(OMe2)⁺ + Cl + 2 e⁻", "ωB97M-V": 9.97, "PBE0-D3(BJ)": 9.94, "r²SCAN-D4": 9.98, "B2GP-PLYP-D3(BJ)": 9.93}, {"member": "e⁻ + WCl5(OMe2) → WCl4(OMe2)⁺ + Cl + 2 e⁻", "ωB97M-V": 10.21, "PBE0-D3(BJ)": 10.16, "r²SCAN-D4": 10.19, "B2GP-PLYP-D3(BJ)": 10.17}], "agreement": {"margin": 0.05, "all methods": {"on_each_member's_sign": {"agree": 3, "disagree": 0}, "on_each_pair's_order": {"agree": 2, "disagree": 0, "too_close_to_tell": 1}}, "PBE0-D3(BJ) against ωB97M-V": {"on_each_member's_sign": {"agree": 3, "disagree": 0}, "on_each_pair's_order": {"agree": 2, "disagree": 0, "too_close_to_tell": 1}, "mean_difference": -0.0433, "mean_absolute_difference_as_percent_of_the_mean_size": 0.4, "mean_absolute_difference_in_changes_between_members_as_percent_of_their_mean_size": 8.3}, "r²SCAN-D4 against ωB97M-V": {"on_each_member's_sign": {"agree": 3, "disagree": 0}, "on_each_pair's_order": {"agree": 2, "disagree": 0, "too_close_to_tell": 1}, "mean_difference": 0.0, "mean_absolute_difference_as_percent_of_the_mean_size": 0.1, "mean_absolute_difference_in_changes_between_members_as_percent_of_their_mean_size": 12.5}, "B2GP-PLYP-D3(BJ) against ωB97M-V": {"on_each_member's_sign": {"agree": 3, "disagree": 0}, "on_each_pair's_order": {"agree": 2, "disagree": 0, "too_close_to_tell": 1}, "mean_difference": -0.0433, "mean_absolute_difference_as_percent_of_the_mean_size": 0.4, "mean_absolute_difference_in_changes_between_members_as_percent_of_their_mean_size": 4.2}}}, {"quantity": "the threshold at 0 K of dissociative attachment, with the electron on what remains, in eV", "methods_and_checks": ["A threshold is the least energy that an electron has to bring for the parts at rest, with no barrier or resonance calculated, and a negative one means that the step gives out energy. Single points in PySCF, in a triple-zeta basis with diffuse functions (quadruple zeta for CCSD(T)), on ωB97X-D3(BJ) structures, with a shared spin–orbit shift and, unless the value is vertical, zero-point energy. A member may never have been made. Each ion has the lowest form that any start reached. Other isomers weren't searched for, and may lie lower. Thresholds of attachment aren't checked against measurements."], "members": [{"member": "e⁻ + NbCl5(OMe2) → NbCl4(OMe2)⁻ + Cl", "note": "ωB97M-V lies 0.31 eV outside the other functionals' range for this value, so the main value is unsure. In smaller compounds of transition metals where it did so, CCSD(T) usually lay towards the others.", "ωB97M-V": 0.36, "PBE0-D3(BJ)": 0.67, "r²SCAN-D4": 1.04, "B2GP-PLYP-D3(BJ)": 0.88}, {"member": "e⁻ + MoCl5(OMe2) → MoCl4(OMe2)⁻ + Cl", "note": "ωB97M-V lies 0.43 eV outside the other functionals' range for this value, so the main value is unsure. In smaller compounds of transition metals where it did so, CCSD(T) usually lay towards the others.", "ωB97M-V": -1.22, "PBE0-D3(BJ)": -0.8, "r²SCAN-D4": -0.38, "B2GP-PLYP-D3(BJ)": -0.59}, {"member": "e⁻ + WCl5(OMe2) → WCl4(OMe2)⁻ + Cl", "note": "ωB97M-V lies 0.34 eV outside the other functionals' range for this value, so the main value is unsure. In smaller compounds of transition metals where it did so, CCSD(T) usually lay towards the others.", "ωB97M-V": 0.56, "PBE0-D3(BJ)": 0.9, "r²SCAN-D4": 1.22, "B2GP-PLYP-D3(BJ)": 1.04}], "agreement": {"margin": 0.05, "all methods": {"on_each_member's_sign": {"agree": 3, "disagree": 0}, "on_each_pair's_order": {"agree": 3, "disagree": 0}}, "PBE0-D3(BJ) against ωB97M-V": {"on_each_member's_sign": {"agree": 3, "disagree": 0}, "on_each_pair's_order": {"agree": 3, "disagree": 0}, "mean_difference": 0.357, "mean_absolute_difference_as_percent_of_the_mean_size": 50.0, "mean_absolute_difference_in_changes_between_members_as_percent_of_their_mean_size": 6.2}, "r²SCAN-D4 against ωB97M-V": {"on_each_member's_sign": {"agree": 3, "disagree": 0}, "on_each_pair's_order": {"agree": 3, "disagree": 0}, "mean_difference": 0.727, "mean_absolute_difference_as_percent_of_the_mean_size": 101.9, "mean_absolute_difference_in_changes_between_members_as_percent_of_their_mean_size": 10.1}, "B2GP-PLYP-D3(BJ) against ωB97M-V": {"on_each_member's_sign": {"agree": 3, "disagree": 0}, "on_each_pair's_order": {"agree": 3, "disagree": 0}, "mean_difference": 0.543, "mean_absolute_difference_as_percent_of_the_mean_size": 76.2, "mean_absolute_difference_in_changes_between_members_as_percent_of_their_mean_size": 8.4}}}]}